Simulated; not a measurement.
{"formula": "SrCa2YRh", "space_group": "P4/mmm", "property": "electric field gradients and quadrupole couplings", "method": {"name": "r²SCAN", "program": "dft", "known_error": "In our tests on 74 crystals, 83 quadrupole couplings of various elements lay typically 10% from the measured ones, and within 25% four times in five, though small ones can be far off."}, "notes": ["The gradients are for atoms at rest. Vzz is the tensor's principal value of largest size. A coupling is the size of eQVzz/h, for the isotope's tabulated quadrupole moment Q (Stone, IAEA, INDC(NDS)-0833, 2021)."], "caution": "Some of these results are doubtful; see the notes after them.", "values": {"sites": {"Sr": {"Vzz_1e21_V_per_m2": 1.48, "asymmetry": 0.0, "isotope": "87Sr", "quadrupole_coupling_size_MHz": 10.9, "highest_NQR_line_MHz": 1.82}, "Ca": {"Vzz_1e21_V_per_m2": -4.75, "asymmetry": 0.13, "Vzz_axis": "at right angles to c (towards a neighbouring Rh)", "isotope": "43Ca", "quadrupole_coupling_size_MHz": 4.69, "highest_NQR_line_MHz": 1.0}, "Y": {"Vzz_1e21_V_per_m2": -9.04, "asymmetry": 0.0}, "Rh": {"Vzz_1e21_V_per_m2": 11.0, "asymmetry": 0.0}}}, "structure": {"cell": {"a": 5.718, "c": 5.372}, "sites": [["Sr", "1a", 0, 0, 0], ["Ca", "2e", 0, 0.5, 0.5], ["Y", "1c", 0.5, 0.5, 0], ["Rh", "1d", 0.5, 0.5, 0.5]], "relaxed_in": "r²SCAN", "starting_structure": "a calculated one from the Alexandria database"}, "ground_state": {"method": "r²SCAN", "program": "dft", "energy_above_hull_meV_per_atom": 95, "magnetic_order": "none"}, "notes_on_the_results": {"notes": ["Among the atoms of Ca, Vzz lies along 2 different directions.", "At Sr, Y and Rh, a coarser mesh of k-points may change the gradient by up to a quarter, or by 0.04 × 10²¹ V/m² where it is small."]}, "run_times": {"this_property": ["r²SCAN single point with electric field gradients, 2 runs (5 atoms): 11 s (1,024 k-points) and 18 s (2,156 k-points) on 4 vCPUs (AMD EPYC)."]}}